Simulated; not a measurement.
{"material": "amorphous SiO₂/largely crystalline HfO₂ with an oxide layer of 75% Zr and 25% P", "family": "dipole layers between amorphous silica and largely crystalline hafnia", "design": {"dopant": "P", "codopant": "Zr", "share": 75}, "added_cations_1e14_per_cm2": {"P": 1.81, "Zr": 5.44}, "method": "Learned potentials made this structure. NEP89 quenched the two films, and PET-MAD relaxed them, and then, with every mass set to 25 u, melted the middle of the stack at 5000 K, held it at 3200 K for 4.5 ps, cooled it to 1400 K in 9 ps and then to 100 K, and relaxed it. r²SCAN at 500 eV (PAW, Γ point, dipole correction) then relaxed it for up to 12 steps, towards 0.12 eV/Å. Atoms tagged 0 stayed where the potentials put them, and those tagged 2 moved as one body. The undoped stacks' and crystalline oxides' values were calculated beforehand in the DFT code, with the same PAW files. A threshold shift is the vacuum step of a blank, which is the same stack with a layer of HfO₂, less this stack's. In trials with P alone, no chain of bonds joined the silica to the hafnia in 3 of 16 cells. The shift of such a cell is that of two separate faces with the oxide between them, and not of a bonded gate stack.", "check_against_measurements": "This method missed its check: for six elements, differences between mean shifts were 0.32 V off, where 0.25 was allowed and predicting no change gives 0.44. That supports a large change's direction, and not its size. The other quantities are unchecked. No measured shift was compared for P. No measured shift was compared for Zr.", "limits": "There is no silicon channel, gate metal or fixed charge, and the layer was put at the interface by hand. The potentials have no explicit long-range electrostatics. PET-MAD's energies favour large dipoles more than r²SCAN's do, so it probably exaggerates differences between layers. The slab's free faces can set its gap. The melt's height is fixed by an assumed volume for each oxide, which the added thickness mostly repeats.", "note": "This is one small glass. Its step scatters from glass to glass by 0.6 to 1.2 V, depending on the layer, so only the mean of many is a prediction. A state's shares are as the DFT code divides it among the atoms, and another division would give other shares.", "zero_of_the_shifts": "The blank only adds HfO₂ to HfO₂, which should shift nothing, yet its vacuum step lies 0.26 ± 0.05 V from that of the stack with no layer, for an unknown cause. So the zero of these shifts is unsure by about that much, and those from the blank were mostly more negative than the measured ones. This layer's mean shift is negative from the blank and positive from the stack with no layer, so the calculation doesn't show which way it moves a threshold.", "threshold_shift_of_all_cells_V": {"mean": -0.114, "standard_error": 0.075, "cells": 125, "mean_from_the_stack_with_no_layer": 0.138}, "r2SCAN": {"vacuum_step_hafnia_less_silica_eV": -2.392, "slab_gap_eV": 1.413, "highest_filled_state_shares": {"O": 0.93, "Si": 0.07, "Hf": 0.0, "Zr": 0.0, "P": 0.0}, "lowest_empty_state_shares": {"O": 0.34, "Si": 0.0, "Hf": 0.15, "Zr": 0.51, "P": 0.0}, "threshold_shift_V": 0.804, "largest_force_left_eV_per_angstrom": 0.085, "dopants": {"P": {"effective_coordination_number": 3.96, "oxygen_bond_angstrom": 1.537, "share_of_its_oxygens_on_Si": 0.38, "share_of_its_oxygens_on_Hf": 0.5}, "Zr": {"effective_coordination_number": 4.67, "oxygen_bond_angstrom": 2.051, "share_of_its_oxygens_on_Si": 0.31, "share_of_its_oxygens_on_Hf": 0.69}}, "Si_O_Si_bridges": 41, "oxygens_on_one_Si": 14, "O_O_bonds": 0}, "structure_from_the_learned_potentials": {"cell_angstrom": [10.5, 10.5, 30.0], "elements": "O Si O O Si O O O O O O O Si Si O O Si Si O O Si O O O O O O Si Si O Si Si O Si Si Si O Si O O O Si Si O O O O O Si Si O O Si Si O O O O O O Si O O O O Si O O O O Si O O O O Hf O O Hf O O O O O O O Hf O O O O O O Hf O O O O Hf O O O Hf Hf O O Hf Hf O O O O O O O O Hf O Hf O Hf Hf O Hf O Hf O Hf O Hf Hf O Hf O O Hf O Hf Hf O O Hf O Hf O O O O Zr O Zr Zr O Zr O O O Zr O O O O P O Zr P O O O", "tags": "1110101000100111000001001001111110110001010111110001001000010100101100101222221122111122212121221122121111222111111212221222212121112121222112111111111111111111111111111", "positions_angstrom": [[2.616, 5.654, 10.512], [0.082, 10.008, 14.179], [0.513, 2.505, 12.039], [10.174, 3.996, 5.493], [1.775, 4.066, 15.068], [6.128, 1.006, 5.971], [6.343, 0.173, 12.055], [4.032, 7.667, 8.595], [0.287, 7.834, 7.809], [8.171, 8.088, 8.159], [3.676, 0.786, 12.332], [9.475, 1.37, 5.885], [5.433, 10.312, 6.866], [3.393, 4.382, 9.836], [9.836, 8.47, 10.185], [8.107, 8.12, 12.144], [9.619, 8.668, 8.559], [2.504, 10.096, 7.127], [2.319, 4.42, 5.872], [2.261, 8.677, 6.325], [0.765, 8.012, 6.265], [6.753, 6.714, 10.182], [1.303, 0.606, 6.754], [10.314, 9.224, 5.654], [10.367, 6.81, 12.365], [5.412, 8.695, 6.548], [7.575, 3.194, 5.795], [2.994, 6.868, 11.497], [4.868, 0.406, 11.313], [4.954, 4.611, 10.405], [5.735, 5.863, 11.099], [7.398, 1.358, 11.72], [10.394, 4.031, 10.011], [4.936, 7.294, 7.291], [0.884, 2.728, 10.362], [0.941, 6.346, 13.513], [6.409, 2.52, 8.098], [6.594, 1.3, 9.159], [6.242, 6.45, 7.738], [2.483, 3.17, 10.388], [8.523, 5.543, 8.717], [9.679, 8.202, 11.778], [10.264, 0.127, 6.538], [7.855, 1.314, 10.138], [1.106, 4.74, 13.701], [1.681, 9.742, 14.405], [6.665, 5.563, 12.446], [4.614, 6.885, 11.684], [9.132, 2.937, 6.202], [0.816, 5.0, 6.126], [6.099, 10.469, 8.348], [2.456, 8.169, 10.722], [6.217, 2.586, 6.472], [9.75, 4.507, 8.591], [2.391, 6.887, 13.004], [9.269, 3.171, 7.806], [0.504, 5.069, 7.724], [4.152, 6.164, 6.414], [0.719, 6.55, 5.561], [4.556, 9.564, 10.466], [3.755, 4.588, 6.645], [0.601, 1.414, 9.606], [2.544, 9.824, 8.719], [3.454, 4.271, 8.208], [10.27, 9.377, 12.734], [7.463, 6.754, 8.73], [5.318, 1.539, 10.218], [6.89, 2.752, 12.34], [3.888, 0.28, 6.725], [4.923, 3.544, 6.146], [3.419, 8.824, 9.599], [9.679, 10.195, 8.001], [3.371, 10.021, 16.124], [2.725, 2.39, 22.487], [10.5, 2.381, 22.681], [4.13, 7.631, 22.977], [2.758, 0.633, 24.438], [8.009, 0.633, 24.438], [5.275, 9.229, 15.814], [6.43, 8.093, 17.335], [10.493, 5.878, 22.686], [8.003, 4.132, 24.452], [8.634, 4.893, 18.247], [4.329, 2.492, 18.812], [0.955, 6.503, 19.393], [1.836, 1.057, 19.278], [9.376, 4.128, 22.977], [2.754, 4.13, 24.447], [0.319, 0.626, 24.496], [0.615, 6.949, 15.029], [2.717, 5.876, 22.49], [4.014, 4.162, 20.847], [7.967, 5.876, 22.491], [7.998, 5.699, 20.416], [7.976, 2.392, 22.491], [0.0, 9.376, 22.678], [6.214, 6.393, 19.732], [6.652, 4.018, 20.519], [1.467, 2.381, 24.069], [8.006, 7.629, 24.442], [9.085, 7.379, 20.588], [5.565, 7.636, 24.507], [2.388, 5.638, 20.375], [7.321, 4.095, 13.692], [6.692, 0.919, 20.023], [9.154, 4.106, 20.882], [4.13, 4.132, 22.976], [6.718, 2.384, 24.074], [5.246, 9.38, 22.685], [6.428, 0.069, 17.081], [0.71, 9.453, 20.146], [1.524, 3.856, 20.186], [3.671, 5.706, 18.849], [3.882, 0.62, 20.848], [5.083, 0.259, 14.551], [0.315, 7.629, 24.502], [5.26, 4.346, 19.102], [5.569, 0.632, 24.499], [9.381, 7.627, 22.974], [5.562, 4.132, 24.505], [5.387, 0.701, 18.673], [4.135, 0.634, 22.973], [2.754, 7.629, 24.444], [6.713, 5.881, 24.077], [5.251, 2.385, 22.684], [7.909, 2.424, 20.45], [5.243, 5.884, 22.69], [10.286, 7.98, 19.048], [2.724, 9.379, 22.488], [10.398, 0.662, 19.229], [8.173, 9.104, 16.776], [6.841, 3.053, 18.154], [1.466, 9.376, 24.069], [3.879, 7.574, 16.654], [7.976, 9.379, 22.489], [2.862, 2.459, 20.341], [0.312, 4.128, 24.503], [9.386, 0.628, 22.971], [6.716, 9.381, 24.071], [9.26, 7.352, 17.275], [5.308, 7.412, 14.522], [1.462, 5.876, 24.073], [3.558, 7.659, 20.608], [4.912, 7.376, 18.568], [9.416, 1.016, 20.828], [8.441, 3.633, 16.215], [5.758, 4.212, 14.795], [9.134, 2.384, 18.469], [7.182, 7.42, 13.699], [9.777, 9.587, 15.496], [4.773, 5.719, 15.646], [3.236, 0.783, 14.307], [2.968, 5.055, 15.536], [9.57, 5.595, 16.212], [8.248, 5.925, 14.647], [9.237, 3.256, 13.656], [7.28, 8.966, 14.947], [2.077, 8.428, 16.089], [2.4, 2.584, 14.839], [0.071, 1.172, 14.082], [4.378, 9.429, 18.843], [5.603, 5.459, 17.396], [8.256, 3.462, 17.714], [9.225, 9.815, 18.35], [2.773, 9.515, 20.281], [9.928, 2.08, 13.004], [1.314, 8.721, 17.763], [8.87, 1.119, 12.402], [0.581, 4.332, 16.179]]}, "structure_after_r2SCAN": {"cell_angstrom": [10.5, 10.5, 30.0], "elements": "O Si O O Si O O O O O O O Si Si O O Si Si O O Si O O O O O O Si Si O Si Si O Si Si Si O Si O O O Si Si O O O O O Si Si O O Si Si O O O O O O Si O O O O Si O O O O Si O O O O Hf O O Hf O O O O O O O Hf O O O O O O Hf O O O O Hf O O O Hf Hf O O Hf Hf O O O O O O O O Hf O Hf O Hf Hf O Hf O Hf O Hf O Hf Hf O Hf O O Hf O Hf Hf O O Hf O Hf O O O O Zr O Zr Zr O Zr O O O Zr O O O O P O Zr P O O O", "tags": "1110101000100111000001001001111110110001010111110001001000010100101100101222221122111122212121221122121111222111111212221222212121112121222112111111111111111111111111111", "positions_angstrom": [[2.671, 5.657, 10.496], [0.28, 9.954, 14.113], [0.594, 2.41, 11.94], [10.174, 3.996, 5.493], [1.924, 4.029, 15.023], [6.128, 1.006, 5.971], [6.432, 0.072, 12.005], [4.032, 7.667, 8.595], [0.287, 7.834, 7.809], [8.171, 8.088, 8.159], [3.794, 0.702, 12.369], [9.475, 1.37, 5.885], [5.433, 10.312, 6.866], [3.425, 4.367, 9.828], [9.924, 8.452, 10.157], [8.252, 8.127, 12.095], [9.619, 8.668, 8.559], [2.504, 10.096, 7.127], [2.319, 4.42, 5.872], [2.261, 8.677, 6.325], [0.765, 8.012, 6.265], [6.772, 6.737, 10.187], [1.303, 0.606, 6.754], [10.314, 9.224, 5.654], [10.464, 6.738, 12.307], [5.412, 8.695, 6.548], [7.575, 3.194, 5.795], [3.069, 6.857, 11.477], [4.948, 0.342, 11.298], [4.998, 4.588, 10.388], [5.784, 5.83, 11.079], [7.498, 1.249, 11.682], [10.41, 4.039, 10.01], [4.936, 7.294, 7.291], [0.926, 2.706, 10.253], [1.034, 6.266, 13.449], [6.409, 2.52, 8.098], [6.594, 1.3, 9.159], [6.242, 6.45, 7.738], [2.524, 3.17, 10.393], [8.523, 5.543, 8.717], [9.824, 8.162, 11.73], [10.264, 0.127, 6.538], [7.889, 1.263, 10.094], [1.19, 4.662, 13.665], [1.873, 9.701, 14.365], [6.76, 5.495, 12.389], [4.679, 6.845, 11.698], [9.132, 2.937, 6.202], [0.816, 5.0, 6.126], [6.099, 10.469, 8.348], [2.506, 8.17, 10.749], [6.217, 2.586, 6.472], [9.75, 4.507, 8.591], [2.48, 6.843, 12.997], [9.269, 3.171, 7.806], [0.504, 5.069, 7.724], [4.152, 6.164, 6.414], [0.719, 6.55, 5.561], [4.598, 9.525, 10.443], [3.755, 4.588, 6.645], [0.658, 1.452, 9.436], [2.544, 9.824, 8.719], [3.454, 4.271, 8.208], [10.479, 9.297, 12.683], [7.463, 6.754, 8.73], [5.347, 1.52, 10.243], [6.996, 2.645, 12.307], [3.888, 0.28, 6.725], [4.923, 3.544, 6.146], [3.426, 8.826, 9.585], [9.679, 10.195, 8.001], [3.592, 9.896, 16.037], [3.001, 2.257, 22.308], [10.776, 2.249, 22.502], [4.405, 7.498, 22.798], [3.034, 0.5, 24.258], [8.285, 0.501, 24.259], [5.507, 9.154, 15.722], [6.663, 7.978, 17.22], [10.769, 5.745, 22.507], [8.279, 4.0, 24.273], [8.861, 4.767, 18.119], [4.599, 2.382, 18.639], [1.228, 6.434, 19.282], [2.134, 0.932, 19.082], [9.652, 3.996, 22.798], [3.029, 3.997, 24.268], [0.595, 0.494, 24.317], [0.714, 6.867, 14.963], [2.993, 5.743, 22.31], [4.295, 4.028, 20.678], [8.243, 5.743, 22.312], [8.271, 5.568, 20.245], [8.252, 2.259, 22.312], [0.276, 9.244, 22.499], [6.484, 6.237, 19.571], [6.937, 3.896, 20.378], [1.743, 2.248, 23.89], [8.282, 7.496, 24.263], [9.355, 7.258, 20.456], [5.841, 7.503, 24.328], [2.652, 5.512, 20.205], [7.455, 4.01, 13.602], [6.956, 0.797, 19.913], [9.438, 3.976, 20.709], [4.405, 4.0, 22.797], [6.994, 2.251, 23.895], [5.522, 9.248, 22.506], [6.699, -0.046, 17.011], [0.983, 9.364, 19.988], [1.803, 3.734, 19.995], [3.929, 5.571, 18.693], [4.166, 0.494, 20.66], [5.312, 0.263, 14.559], [0.591, 7.497, 24.322], [5.543, 4.24, 18.949], [5.845, 0.5, 24.32], [9.657, 7.494, 22.795], [5.838, 4.0, 24.326], [5.634, 0.588, 18.584], [4.411, 0.501, 22.794], [3.03, 7.496, 24.265], [6.989, 5.749, 23.898], [5.526, 2.252, 22.505], [8.189, 2.302, 20.274], [5.519, 5.751, 22.511], [10.534, 7.89, 18.926], [3.0, 9.247, 22.309], [10.687, 0.565, 19.044], [8.39, 9.02, 16.684], [7.112, 2.911, 18.029], [1.742, 9.244, 23.89], [4.109, 7.464, 16.567], [8.252, 9.247, 22.31], [3.133, 2.336, 20.152], [0.588, 3.995, 24.324], [9.662, 0.496, 22.792], [6.992, 9.248, 23.892], [9.457, 7.25, 17.208], [5.495, 7.357, 14.433], [1.738, 5.744, 23.894], [3.851, 7.532, 20.454], [5.17, 7.251, 18.432], [9.712, 0.909, 20.648], [8.649, 3.537, 16.065], [5.901, 4.093, 14.715], [9.419, 2.272, 18.277], [7.362, 7.338, 13.604], [9.978, 9.519, 15.424], [4.953, 5.638, 15.51], [3.438, 0.749, 14.32], [3.106, 5.075, 15.393], [9.756, 5.536, 16.097], [8.412, 5.838, 14.546], [9.347, 3.158, 13.56], [7.496, 8.88, 14.859], [2.311, 8.291, 15.946], [2.554, 2.549, 14.849], [0.212, 1.108, 14.004], [4.642, 9.306, 18.688], [5.841, 5.356, 17.236], [8.51, 3.34, 17.557], [9.486, 9.719, 18.233], [3.037, 9.379, 20.102], [10.036, 1.979, 12.908], [1.572, 8.596, 17.623], [8.973, 0.993, 12.352], [0.78, 4.28, 16.179]]}, "run_times": ["melt and quench of 2 cells with the learned potential PET-MAD, 64 runs (169 atoms): 2,249 to 5,240 s each on 4 vCPUs (AMD EPYC, Intel Xeon).", "r²SCAN relaxation, 126 runs (169 atoms): 118 to 813 s each on 16 vCPUs (AMD EPYC, Intel Xeon).", "HSE06 single point, 3 runs (169 atoms): 500 to 731 s each on 16 vCPUs (AMD EPYC)."]}